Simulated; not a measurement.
{"material": "monolayer MoS₂ on Y(0001)", "family": "contacts to monolayer semiconductors", "design": {"channel": "MoS2", "contact": "Y", "face": null}, "system": "monolayer MoS₂ on Y(0001)", "channel": "MoS₂", "contact": "Y", "contact_structure": "hcp", "contact_face": "(0001)", "method": "One unstrained sheet on a slab of the contact, relaxed in r²SCAN+rVV10 by our DFT code, with 0.1 eV of Gaussian smearing, from a structure that the learned potential PET-MAD had chosen and relaxed. The free sheet's HSE06 band edges, with spin–orbit shifts from r²SCAN in VASP, are placed by the electrostatic potential at the sheet's innermost atoms. The values are the cells' weighted mean.", "check_against_measurements": {"summary": "Against published spectra of 18 monolayers on clean conductors (such as those of Bruix et al.), hole barriers were 0.20 eV off (root mean square, and 0.64 at worst), and the change from one channel to another 0.13 eV off, while three monolayer transistors' electron barriers (Xing et al. and Liu et al.) were 0.16 to 0.63 eV under the calculated ones. The change from one contact to another is much less sure: in those spectra it was 0.23 eV off, no better than predicting no change (0.20), and in devices, mostly of thicker flakes that were calculated as one sheet, it was 0.34 eV off against 0.42, a gain that rests on one laboratory's series, with only 5 of 14 large calculated changes measured at half their size or more. One more measured contact gave no result, as its relaxation didn't settle. A later comparison, with one spectrum each of MoSSe, WSSe, PtTe₂, phosphorene, arsenene and PbI₂ (such as that of Sakano et al.), was worse: their hole barriers were 0.38 eV off (0.73 for phosphorene), and a change of channel 0.41 eV, against 0.73 for predicting none. Beyond those, only the dichalcogenides of Mo and W, PtSe₂, InSe and GaSe were compared. The other properties, the metallic compounds and most of the other contacts weren't.", "properties": {"electron barrier": {"bar": "missed, with an error of 0.23 eV in a change of contact in spectra, against 0.20 for predicting no change, though it met the bar in devices and, over all the spectra, for a change of channel", "least_change_taken_as_resolved": "0.45 eV"}, "hole barrier": {"bar": "missed, with an error of 0.23 eV in a change of contact in spectra, against 0.20 for predicting no change, though it met the bar in devices and, over all the spectra, for a change of channel", "least_change_taken_as_resolved": "0.45 eV"}}, "failed": {"a barrier's change between two contacts, against spectra": "an error in a change of 0.23 eV, against a bar of 0.40 and 0.20 for predicting no change, though it beat that against devices"}}, "limits": "This is an ideal, clean and static contact to an undoped sheet, unlike a metal that is evaporated straight onto one. The free sheet's edges are moved rigidly, which leaves out the contact's screening of the gap and the mixing of their states. Barriers read from transistors can be far lower. Only Fe, Co and Ni have spin, and no charge density wave is looked for. The sheet can shift one thin slab's work function by up to about 0.3 eV.", "caution": "Some of these results are doubtful; see the notes after them.", "definitions": "The electron barrier is the sheet's conduction edge less the Fermi level, and the hole barrier the Fermi level less its valence edge. The spacing is between the two facing planes of atoms. The work of separation parts the two without letting either relax.", "free_sheet": {"lattice_A": [3.172, 3.172], "ionisation_energy_eV": 6.305, "electron_affinity_eV": 4.228}, "values": {"electron_barrier_eV": 0.536, "hole_barrier_eV": 1.542, "work_function_of_slab_underside_eV": 3.345, "vacuum_level_change_on_adding_sheet_eV": 1.383, "rigid_work_of_separation_J_per_m2": 1.954, "spacing_between_outer_planes_A": 2.296}, "cells": [{"contact_thickness": "4 planes", "contact_strains": [-0.0015, -0.0015], "area_A2": 34.86, "weight": 0.5, "values": {"electron_barrier_eV": 0.534, "hole_barrier_eV": 1.544, "work_function_of_slab_underside_eV": 3.346, "vacuum_level_change_on_adding_sheet_eV": 1.382, "rigid_work_of_separation_J_per_m2": 1.943, "spacing_between_outer_planes_A": 2.297}, "largest_force_eV_per_A": 0.039, "structure_from_learned_potential": {"cell_A": [[6.345, 0.0, 0.0], [-3.172, 5.495, 0.0], [0.0, 0.0, 27.966]], "symbols": ["Mo", "S", "S", "Mo", "S", "S", "Mo", "S", "S", "Mo", "S", "S", "Y", "Y", "Y", "Y", "Y", "Y", "Y", "Y", "Y", "Y", "Y", "Y"], "positions_A": [[3.175, 1.828, 19.321], [3.178, 3.638, 20.932], [3.18, 3.704, 17.742], [1.585, 4.57, 19.383], [1.572, 6.416, 20.931], [1.628, 6.383, 17.745], [6.348, 1.837, 19.384], [6.35, 3.66, 20.966], [6.35, 3.659, 17.842], [4.771, 4.571, 19.384], [4.78, 6.416, 20.931], [4.721, 6.386, 17.743], [-0.0, -0.002, 15.454], [3.172, 1.83, 15.644], [0.002, 3.664, 15.159], [5.287, 1.832, 12.616], [2.115, 3.663, 12.616], [-1.057, 5.495, 12.616], [0.0, 0.0, 9.738], [3.172, 1.832, 9.738], [0.0, 3.663, 9.738], [5.287, 1.832, 7.0], [2.115, 3.663, 7.0], [-1.057, 5.495, 7.0]]}, "structure_after_dft": {"cell_A": [[6.345, 0.0, 0.0], [-3.172, 5.495, 0.0], [0.0, 0.0, 27.966]], "symbols": ["Mo", "S", "S", "Mo", "S", "S", "Mo", "S", "S", "Mo", "S", "S", "Y", "Y", "Y", "Y", "Y", "Y", "Y", "Y", "Y", "Y", "Y", "Y"], "positions_A": [[3.174, 1.829, 19.334], [3.17, 3.63, 20.934], [3.171, 3.711, 17.719], [1.566, 4.57, 19.428], [1.563, 6.426, 20.934], [1.632, 6.385, 17.719], [6.352, 1.85, 19.428], [6.346, 3.66, 20.993], [6.347, 3.659, 17.879], [4.777, 4.559, 19.428], [4.789, 6.418, 20.933], [4.718, 6.379, 17.719], [0.001, -0.0, 15.498], [3.174, 1.83, 15.699], [0.001, 3.663, 15.189], [5.287, 1.832, 12.593], [2.115, 3.663, 12.593], [-1.057, 5.495, 12.593], [0.0, 0.0, 9.747], [3.172, 1.832, 9.747], [0.0, 3.663, 9.747], [5.287, 1.832, 6.952], [2.115, 3.663, 6.952], [-1.057, 5.495, 6.952]]}}, {"contact_thickness": "5 planes", "contact_strains": [-0.0015, -0.0015], "area_A2": 34.86, "weight": 0.5, "values": {"electron_barrier_eV": 0.537, "hole_barrier_eV": 1.54, "work_function_of_slab_underside_eV": 3.345, "vacuum_level_change_on_adding_sheet_eV": 1.384, "rigid_work_of_separation_J_per_m2": 1.965, "spacing_between_outer_planes_A": 2.296}, "largest_force_eV_per_A": 0.017, "structure_from_learned_potential": {"cell_A": [[6.345, 0.0, 0.0], [-3.172, 5.495, 0.0], [0.0, 0.0, 30.825]], "symbols": ["Mo", "S", "S", "Mo", "S", "S", "Mo", "S", "S", "Mo", "S", "S", "Y", "Y", "Y", "Y", "Y", "Y", "Y", "Y", "Y", "Y", "Y", "Y", "Y", "Y", "Y"], "positions_A": [[0.005, 1.842, 22.243], [0.006, 3.665, 23.825], [0.006, 3.664, 20.701], [-1.573, 4.577, 22.243], [-1.564, 6.421, 23.792], [-1.623, 6.391, 20.602], [3.176, 1.831, 22.18], [3.179, 3.642, 23.791], [3.181, 3.708, 20.601], [1.586, 4.574, 22.242], [1.574, 6.42, 23.79], [1.63, 6.387, 20.604], [-0.0, -0.001, 18.312], [3.172, 1.832, 18.503], [0.002, 3.664, 18.018], [5.287, 1.832, 15.474], [2.115, 3.663, 15.474], [-1.057, 5.495, 15.474], [0.0, 0.0, 12.598], [3.172, 1.832, 12.598], [0.0, 3.663, 12.598], [5.287, 1.832, 9.736], [2.115, 3.663, 9.736], [-1.057, 5.495, 9.736], [0.0, 0.0, 7.0], [3.172, 1.832, 7.0], [0.0, 3.663, 7.0]]}, "structure_after_dft": {"cell_A": [[6.345, 0.0, 0.0], [-3.172, 5.495, 0.0], [0.0, 0.0, 30.825]], "symbols": ["Mo", "S", "S", "Mo", "S", "S", "Mo", "S", "S", "Mo", "S", "S", "Y", "Y", "Y", "Y", "Y", "Y", "Y", "Y", "Y", "Y", "Y", "Y", "Y", "Y", "Y"], "positions_A": [[0.007, 1.857, 22.278], [0.002, 3.663, 23.846], [0.002, 3.663, 20.73], [-1.564, 4.562, 22.278], [-1.554, 6.424, 23.781], [-1.628, 6.383, 20.566], [3.174, 1.831, 22.179], [3.171, 3.63, 23.78], [3.172, 3.714, 20.567], [1.564, 4.569, 22.278], [1.561, 6.429, 23.78], [1.633, 6.386, 20.567], [0.001, -0.0, 18.349], [3.173, 1.831, 18.548], [0.0, 3.663, 18.038], [5.287, 1.832, 15.448], [2.115, 3.663, 15.448], [-1.057, 5.495, 15.448], [0.0, 0.0, 12.613], [3.172, 1.832, 12.613], [0.0, 3.663, 12.613], [5.287, 1.832, 9.758], [2.115, 3.663, 9.758], [-1.057, 5.495, 9.758], [0.0, 0.0, 6.973], [3.172, 1.832, 6.973], [0.0, 3.663, 6.973]]}}], "notes_on_the_results": {"notes": ["the sheet is chemically bound, by over 1 J/m², so mixed states may lie in its gap, and the barriers only say where the free sheet's edges would lie"]}, "run_times": ["starting structure from the learned potential PET-MAD, 2 runs (24 to 27 atoms): 21 to 23 s each on 16 vCPUs (AMD EPYC, Intel Xeon).", "r²SCAN+rVV10 relaxation in our DFT code, 2 runs (24 to 27 atoms): 58 to 125 s each on 16 vCPUs (AMD EPYC).", "r²SCAN+rVV10 single point in our DFT code, 2 runs (24 to 27 atoms): 189 to 191 s each on 16 vCPUs (Intel Xeon).", "r²SCAN+rVV10 single points on the whole and its two parts in our DFT code, 2 runs (24 to 27 atoms): 60 to 70 s each on 16 vCPUs (AMD EPYC, Intel Xeon)."]}